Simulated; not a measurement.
{"formula": "BiIn2S4", "space_group": "P4/nnc", "property": "pair of antisites", "of": {"defect": "Bi and In on each other's sites", "charge": 0}, "method": {"name": "r²SCAN+rVV10 supercell, relaxed in a fixed cell", "program": "dft", "known_error": "It wasn't checked against measurement; in our tests larger cells changed it by up to 0.52 eV, and may change it by more where the two atoms aren't neighbours or leave their sites."}, "notes": ["Two nearby atoms of unlike elements, from among Bi and In, were exchanged in a supercell of 84 atoms that repeats every 10.7 Å, and all atoms were relaxed in the fixed cell.", "Only the neutral defect was calculated, though in a crystal with a gap a charged one may cost less.", "An element's sites are numbered in the order in which the structure lists them.", "The values leave out spin–orbit coupling.", "The remaining notes are on the crystal's structure and ground state.", "Without spin–orbit coupling, the gap in r²SCAN+rVV10 of a compound of Pb, Bi or Po can be far wider than the real one, as it is in PbTe and Bi₂Te₃.", "With spin–orbit coupling a gap in r²SCAN+rVV10 is usually too narrow, so it needn't be nearer the real one than the gap without."], "values": {"energy_to_exchange_two_nearby_atoms_eV": 0.93}, "structure": {"origin_choice": 2, "cell": {"a": 7.565, "c": 13.199}, "sites": [["Bi", "4e", 0.25, 0.25, 0.1284], ["In", "4c", 0.25, 0.75, 0.75], ["In", "4d", 0.25, 0.75, 0], ["S", "16k", 0.0797, 0.5724, 0.6256]], "relaxed_in": "r²SCAN+rVV10", "starting_structure": "a guess, made by putting other elements into another crystal's structure, and relaxing or resizing it with learned potentials"}, "ground_state": {"method": "r²SCAN+rVV10", "program": "dft", "energy_above_hull_meV_per_atom": 41, "magnetic_order": "none"}, "notes_on_the_results": {"notes": ["The cheapest pair is Bi–In1 (4.11 Å), whose exchange takes 0.93 eV.", "The mean distance to the atoms that were nearest to each site goes from 2.83 to 2.66 Å with In on Bi's site (4 S, which end at 2.55 to 2.76 Å) and from 2.48 to 2.71 Å with Bi on In1's site (4 S, which end at 2.65 to 2.82 Å). The distances that shorten by 0.4 Å or more, to under 3.6 Å, are 1 In–S from 3.86 to 3.18 Å, 1 Bi–S from 3.86 to 3.26 Å, 1 Bi–S from 3.86 to 3.37 Å, 1 In–S from 3.86 to 3.34 Å, 1 S–S from 4.01 to 3.46 Å and 1 S–S from 4.17 to 3.59 Å. In all, 1 Bi and 1 S move by 0.8 to 1.0 Å.", "The crystal's gap in r²SCAN+rVV10 is 2.29 eV, and the swap leaves no level deep in it, and no free electrons or holes.", "A learned potential (PET-OMat) gave DFT its first guesses, and found no other low minimum by pushing the atoms around this pair, leaving aside any in which it goes back. Also relaxed: Bi–In2 (4.14 Å), 0.13 eV higher."]}, "run_times": {"this_property": ["The learned potential PET-OMat, relaxations of a supercell with an antisite pair (84 atoms, 2 defect positions): 81 s on 16 vCPUs (AMD EPYC).", "r²SCAN+rVV10 relaxation in a fixed cell, 3 runs (84 atoms, 4 k-points): from 56 s (5 steps) to 63 s (6 steps) on 16 vCPUs (AMD EPYC), summing to 3.0 min.", "r²SCAN+rVV10 single point, 6 runs (84 atoms): from 55 s to 91 s (both of those: 4 k-points, spin-polarised) on 16 vCPUs (AMD EPYC), summing to 7.0 min.", "r²SCAN+rVV10 single point, 2 runs (28 atoms): 18 s (12 k-points) and 33 s (36 k-points) on 4 vCPUs (AMD EPYC).", "Together these used 3.1 vCPU-hours.", "Its runs, timed or not, include those on the perfect crystal."]}}